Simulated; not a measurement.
{"formula": "V5Pd4Pt", "space_group": "P4/mmm", "property": "magnetocrystalline anisotropy and orbital moments", "method": {"name": "r²SCAN with spin–orbit coupling, in the projected form, by second variation, summed by tetrahedra", "program": "dft", "known_error": "On 20 ferromagnetic metals in our tests, given their measured structures and orders, it had the measured easy direction for 16 and the anisotropy constant within a factor of two for 10, but another order can reverse its sign. r²SCAN has no unique form for spins that can tilt. On 60 random magnets with small cells, in the DFT code but with smearing, older PAW data and coarser k-meshes, the spin–orbit part in its multicollinear form, which we trust less, differed from the projected form's by a median of 21%, and had the other sign for 6. In the projected form, second variation came within 10% of self-consistent runs for 56 of the 58 of those that had both."}, "notes": ["In the calculated order, spins are opposed in all of the V1–V1 pairs at 2.71 Å and in all of the V2–V2 pairs at 2.71 Å. An element's sites are numbered as they come in the structure. The real crystal's pattern can be another.", "With so heavy an element, second variation can be a third off a self-consistent result.", "The anisotropy is for 0 K, and includes the dipolar energy. We haven't tested the orbital moments against measurements.", "The remaining notes are on the crystal's structure and ground state.", "r²SCAN can give a metal moments that are too large, or that the real one lacks, and can choose the wrong order."], "values": {"anisotropy_constant_MJ_per_m3": -0.78, "anisotropy_energy_meV_per_magnetic_atom": -0.14, "easy_plane_at_right_angles_to": "c", "direction_is_clear_of_the_k_point_error": true, "orbital_moments_μB": {"spins along c": {"V1": -0.016, "V2": -0.016, "V3": -0.007}, "spins along a": {"V1": -0.012, "V2": -0.009, "V3": 0.0}}}, "structure": {"cell": {"a": 2.714, "c": 19.331}, "sites": [["V", "1a", 0, 0, 0], ["V", "2g", 0, 0, 0.1998], ["V", "2g", 0, 0, 0.4001], ["Pd", "2h", 0.5, 0.5, 0.1], ["Pd", "2h", 0.5, 0.5, 0.3], ["Pt", "1d", 0.5, 0.5, 0.5]], "relaxed_in": "r²SCAN", "starting_structure": "a calculated one from the Alexandria database"}, "ground_state": {"method": "r²SCAN", "program": "dft", "energy_above_hull_meV_per_atom": 81, "magnetic_order": "antiferromagnetic"}, "notes_on_the_results": {"notes": ["Spin–orbit coupling is added to the collinear state by second variation. In r²SCAN the spin moments within atomic spheres are V1 ±1.40, V2 ±1.38, V3 ±1.28 μB.", "The spins lie in the plane at right angles to c. Along c they cost 0.139 meV per magnetic atom more, so K = −0.78 MJ/m³, to within about 0.03 from the k-points and how they are summed.", "In meV per magnetic atom, the energy along a less that along c is made of −0.157 from spin–orbit coupling in second variation with smearing, +0.005 from removing the smearing and +0.013 from the dipolar fields between the atoms (without a sample's shape). Half the change in each element's spin–orbit energy is V +0.023, Pd −0.038, Pt −0.147. That splits what two elements cause together equally between them, and would add up to the first part if second order were exact.", "Orbital moments are means over a site's atoms, projected on orthogonalised (Löwdin) atomic orbitals, in second variation, and positive where parallel to the atom's spin.", "The dipolar part is summed over the spin density of the run without spin–orbit coupling. It leaves out each atom's field on itself, taking an atom to be all the points that lie nearest to it. With touching spheres as the atoms, it would be +0.014 meV per magnetic atom, in place of +0.013.", "In its projected form, r²SCAN sees the spin density only along the direction that is being tested, so a tilt of the spins away from that direction has no exchange field.", "The finest k-mesh has 1,296 points. The directions' energies are summed on it by tetrahedra, which have no smearing but converge more slowly with the k-mesh. The density, the spin and orbital moments and the elements' shares have a Gaussian smearing of 0.1 eV. The PAW data and the cutoff, of 627 eV, are the defaults of the DFT code."]}, "run_times": {"this_property": ["r²SCAN single point (20 atoms, 162 k-points, spin-polarised): 2.4 min on 8 vCPUs (Intel Xeon).", "NumPy and SciPy, dipolar sum over the spin density: 26 s on 8 vCPUs (Intel Xeon).", "r²SCAN single point with force-theorem magnetic anisotropy, continued from the converged state, 2 runs (20 atoms, 162 k-points, spin-polarised): 5.2 min and 18 min (1,296-point k-mesh for the non-self-consistent bands) on 8 vCPUs (Intel Xeon).", "Together these used 3.5 vCPU-hours."]}}